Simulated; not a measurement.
{"series": "Loss of an alkene from OiPr in B(OiPr)Z2, in the gas", "what_changes": "the ligand Z, which stays", "about": "These values are gathered from the members' own records, and the series may have further members that aren't given here. A pair of members is compared in the methods that have both. The methods disagree on it if two put it in opposite orders, each by more than any stated margin, and it's otherwise too close to tell if one is within that margin. Signs are counted likewise. A percentage is null where the mean size is within the margin. Agreement between methods doesn't show that they're right.", "quantities": [{"quantity": "the reaction's enthalpy at 298 K, in kJ/mol", "methods_and_checks": ["Single points, in Gaussian bases, on PBE0-D3(BJ) structures, with shared vibrational and spin–orbit terms. CCSD(T) is in a triple-zeta basis, with MP2's correction to quadruple zeta. A member may never have been made. The check that follows covers only the members that are marked as within it. On 16 measured enthalpies of reductive elimination (of H2, CH4, SiH4 or a halogen, mostly from groups 13 and 14), ωB97M-V is off by a mean of 11 kJ/mol (3.7%), and passes the marks that were set beforehand."], "members": [{"member": "BH2(OiPr) (Z = H)", "ωB97M-V": 69.3, "PBE0-D3(BJ)": 77.3, "r²SCAN-D4": 73.6, "ωB97M(2)": 71.5, "CCSD(T)": 66.0}, {"member": "BMe2(OiPr) (Z = Me)", "ωB97M-V": 62.9, "PBE0-D3(BJ)": 69.7, "r²SCAN-D4": 65.8, "ωB97M(2)": 64.8, "CCSD(T)": 60.1}, {"member": "BCl2(OiPr) (Z = Cl)", "ωB97M-V": 69.6, "PBE0-D3(BJ)": 76.6, "r²SCAN-D4": 72.4, "ωB97M(2)": 72.2, "CCSD(T)": 67.0}, {"member": "B(OiPr)3 (Z = OiPr, isopropoxo)", "ωB97M-V": 64.9, "PBE0-D3(BJ)": 70.6, "r²SCAN-D4": 67.3, "ωB97M(2)": 66.2, "CCSD(T)": 61.3}], "agreement": {"margin": 4.0, "all methods": {"on_each_member's_sign": {"agree": 4, "disagree": 0}, "on_each_pair's_order": {"agree": 4, "disagree": 0, "too_close_to_tell": 2}}, "PBE0-D3(BJ) against ωB97M-V": {"on_each_member's_sign": {"agree": 4, "disagree": 0}, "on_each_pair's_order": {"agree": 4, "disagree": 0, "too_close_to_tell": 2}, "mean_difference": 6.87, "mean_absolute_difference_as_percent_of_the_mean_size": 10.3, "mean_absolute_difference_in_changes_between_members_as_percent_of_their_mean_size": 29.0}, "r²SCAN-D4 against ωB97M-V": {"on_each_member's_sign": {"agree": 4, "disagree": 0}, "on_each_pair's_order": {"agree": 4, "disagree": 0, "too_close_to_tell": 2}, "mean_difference": 3.1, "mean_absolute_difference_as_percent_of_the_mean_size": 4.6, "mean_absolute_difference_in_changes_between_members_as_percent_of_their_mean_size": 23.7}, "ωB97M(2) against ωB97M-V": {"on_each_member's_sign": {"agree": 4, "disagree": 0}, "on_each_pair's_order": {"agree": 4, "disagree": 0, "too_close_to_tell": 2}, "mean_difference": 2.0, "mean_absolute_difference_as_percent_of_the_mean_size": 3.0, "mean_absolute_difference_in_changes_between_members_as_percent_of_their_mean_size": 17.1}, "CCSD(T) against ωB97M-V": {"on_each_member's_sign": {"agree": 4, "disagree": 0}, "on_each_pair's_order": {"agree": 4, "disagree": 0, "too_close_to_tell": 2}, "mean_difference": -3.07, "mean_absolute_difference_as_percent_of_the_mean_size": 4.6, "mean_absolute_difference_in_changes_between_members_as_percent_of_their_mean_size": 14.3}}}, {"quantity": "the saddle point's enthalpy over the separate reactants at 298 K, in kJ/mol", "methods_and_checks": ["Single points, in Gaussian bases, on PBE0-D3(BJ) structures, with shared vibrational and spin–orbit terms. CCSD(T) is in a triple-zeta basis, with MP2's correction to quadruple zeta. A member may never have been made. The check that follows covers only the members that are marked as within it. A check on 9 measured activation energies (of β-hydride elimination from alkyls of B, Al and Ga, and of the decay of SiH4, Si2H6 and GeH4) missed its marks, as only 5 gave a saddle in PBE0. With ωB97M-V added for such saddles, 9 of the same cases give one, and ωB97M-V is off by a mean of 10 kJ/mol (6.3%), and most on Si2H6, whose saddle lies under its products. Its changes between like molecules are 83% off, and too few are clear for a verdict."], "members": [{"member": "BH2(OiPr) (Z = H)", "ωB97M-V": 250.7, "PBE0-D3(BJ)": 241.6, "r²SCAN-D4": 222.3, "ωB97M(2)": 255.6, "CCSD(T)": 258.9}, {"member": "BMe2(OiPr) (Z = Me)", "ωB97M-V": 256.8, "PBE0-D3(BJ)": 248.3, "r²SCAN-D4": 230.2, "ωB97M(2)": 259.1, "CCSD(T)": 261.7}, {"member": "BCl2(OiPr) (Z = Cl)", "ωB97M-V": 226.7, "PBE0-D3(BJ)": 221.4, "r²SCAN-D4": 205.4, "ωB97M(2)": 232.1, "CCSD(T)": 237.0}, {"member": "B(OiPr)3 (Z = OiPr, isopropoxo)", "ωB97M-V": 259.8, "PBE0-D3(BJ)": 253.2, "r²SCAN-D4": 237.3, "ωB97M(2)": 263.0, "CCSD(T)": 266.3}], "agreement": {"margin": 4.0, "all methods": {"on_each_member's_sign": {"agree": 4, "disagree": 0}, "on_each_pair's_order": {"agree": 4, "disagree": 0, "too_close_to_tell": 2}}, "PBE0-D3(BJ) against ωB97M-V": {"on_each_member's_sign": {"agree": 4, "disagree": 0}, "on_each_pair's_order": {"agree": 5, "disagree": 0, "too_close_to_tell": 1}, "mean_difference": -7.38, "mean_absolute_difference_as_percent_of_the_mean_size": 3.0, "mean_absolute_difference_in_changes_between_members_as_percent_of_their_mean_size": 12.6}, "r²SCAN-D4 against ωB97M-V": {"on_each_member's_sign": {"agree": 4, "disagree": 0}, "on_each_pair's_order": {"agree": 5, "disagree": 0, "too_close_to_tell": 1}, "mean_difference": -24.7, "mean_absolute_difference_as_percent_of_the_mean_size": 9.9, "mean_absolute_difference_in_changes_between_members_as_percent_of_their_mean_size": 24.1}, "ωB97M(2) against ωB97M-V": {"on_each_member's_sign": {"agree": 4, "disagree": 0}, "on_each_pair's_order": {"agree": 4, "disagree": 0, "too_close_to_tell": 2}, "mean_difference": 3.95, "mean_absolute_difference_as_percent_of_the_mean_size": 1.6, "mean_absolute_difference_in_changes_between_members_as_percent_of_their_mean_size": 10.4}, "CCSD(T) against ωB97M-V": {"on_each_member's_sign": {"agree": 4, "disagree": 0}, "on_each_pair's_order": {"agree": 4, "disagree": 0, "too_close_to_tell": 2}, "mean_difference": 7.47, "mean_absolute_difference_as_percent_of_the_mean_size": 3.0, "mean_absolute_difference_in_changes_between_members_as_percent_of_their_mean_size": 17.0}}}]}